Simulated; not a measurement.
{"formula": "EuPd2Si2", "space_group": "I4/mmm", "property": "the optical frequencies, with the atoms that move in each", "method": {"name": "lattice dynamics at Γ, starting from the crystal as relaxed in RPBE", "program": "our DFT code", "run_in": "RPBE", "as_run": ["Our DFT code calculated the vibrations at Γ by perturbation theory in RPBE, for the relaxed crystal, in its magnetic order."], "in_general": "The harmonic frequencies at the zone centre of the primitive cell are calculated in the ground state's own method and magnetic order, for a metal or an insulator. They leave out the longitudinal shift, anharmonicity and the rest of the zone, so they can't show that a crystal is stable. Against 15 or more crystals' measurements, r²SCAN's and HSE06's highest frequency was typically 2 or 3% off, more if soft. Our DFT code gives the force constants, or VASP the forces on displaced atoms, from which our own scripts take them. The scripts impose the crystal's symmetry and the acoustic sum rule, and find the modes."}, "notes": ["Our DFT code calculated the vibrations at Γ by perturbation theory in RPBE, for the relaxed crystal, in its magnetic order."], "structure": {"cell": {"a": 4.283, "c": 10.069}, "sites": [["Eu", "2a", 0, 0, 0], ["Pd", "4d", 0, 0.5, 0.25], ["Si", "4e", 0, 0, 0.3791]], "relaxed_in": "RPBE", "starting_structure": "a calculated one from the Materials Project"}, "values": {"lowest_optical_vibration_at_Γ_in_cm⁻¹": 102, "highest_vibration_at_Γ_without_the_longitudinal_shift_in_cm⁻¹": 336}, "notes_on_the_results": {"notes": ["Optical vibrations at Γ in cm⁻¹, each with the element that has the largest share of its kinetic energy: 102 (×2, 62% Eu), 107 (100% Pd), 109 (×2, 91% Pd), 126 (64% Eu), 245 (81% Si), 258 (×2, 85% Si), 272 (×2, 91% Si), 336 (100% Si).", "Each element's frequency in cm⁻¹, if one of its atoms moved in every primitive cell, all in step, with the other atoms held, as a root mean square over sites and directions: Eu 93, Pd 120 and Si 262. The root mean square of all the frequencies at Γ, with the three acoustic ones as zero, is 187 cm⁻¹."]}, "run_times": {"this_calculation": ["Our DFT code, RPBE DFPT Γ-point phonons with their ground state (10 atoms, 486 k-points, spin-polarised): 5.2 min on 16 vCPUs (AMD EPYC)."]}}